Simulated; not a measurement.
{"formula": "Na4Sn4(C2O4)3F6", "space_group": "P-1", "property": "orbital make-up of the electronic states", "method": {"name": "r²SCAN, with Löwdin's projections of the states", "program": "our DFT code", "known_error": "In our tests on 61 crystals, our DFT code and VASP agreed within 0.05 eV on a centre and 1 point on a share nine times in ten, but another choice of orbitals often changes a share by 10 to 60% of itself, and typically moves a centre by 0.1 eV, or by 0.3 for an early metal's d and 0.7 for a metal's p."}, "notes": ["Our DFT code projects the states on free atoms' orbitals, made orthogonal by Löwdin's method, and our own script averages over energy, so counts and shares are approximate.", "A shell's centre is the mean energy of the middle 80% of its filled states, over all its element's atoms, and its marks are the means around their 10% and 90% points. Its count includes its share of the bonds, so a formally empty shell has one too.", "Energies are from the valence-band top, and states are counted down to −12 eV, or −17 for Sn 5s. A shell may have gaps between its marks, so its centre is a mean and needn't be a level. Weight in a distant band can pull a mark far out, and the centre too.", "The shares of the highest filled and the lowest empty state are means over any states that are degenerate with them. Those within 0.3 eV can differ, since a flatter band nearby can outweigh that state.", "The rest of the states lies in shells that aren't named, such as most elements' outer s, or in no orbital, as between the atoms. Most metals' empty p shells aren't projected on, so their neighbours' counts and shares take in part of that weight.", "These states are calculated without spin–orbit coupling, which would split Sn 5p.", "The remaining notes are on the crystal's structure and ground state.", "The gap in r²SCAN is typically 20 to 30% too narrow, by our tests."], "caution": "Some of these results are doubtful; see the notes after them.", "values": {"filled_shells": {"Sn 5s": {"electrons_per_atom": 1.7, "centre_eV": -3.75, "lower_mark_eV": -8.8, "upper_mark_eV": -0.2}, "Sn 5p": {"electrons_per_atom": 1.1, "centre_eV": -3.76, "lower_mark_eV": -8.1, "upper_mark_eV": -0.6}, "C 2p": {"electrons_per_atom": 1.9, "centre_eV": -7.45, "lower_mark_eV": -11.8, "upper_mark_eV": -3.8}, "O 2p": {"electrons_per_atom": 4.7, "centre_eV": -4.46, "lower_mark_eV": -8.4, "upper_mark_eV": -1.7}, "F 2p": {"electrons_per_atom": 5.7, "centre_eV": -4.03, "lower_mark_eV": -5.6, "upper_mark_eV": -3.0}}, "shares_within_0.3_eV_of_the_valence_band_top_percent": {"Sn 5s": 48, "O 2p": 25, "Sn 5p": 12, "F 2p": 10, "C 2p": 1, "the rest": 4}, "shares_within_0.3_eV_of_the_conduction_band_bottom_percent": {"C 2p": 45, "O 2p": 40, "Sn 5p": 9, "F 2p": 1, "Sn 5s": 1, "the rest": 5}, "shares_of_the_highest_filled_state_percent": {"Sn 5s": 50, "O 2p": 23, "Sn 5p": 13, "F 2p": 10, "C 2p": 1, "the rest": 3}, "shares_of_the_lowest_empty_state_percent": {"C 2p": 44, "O 2p": 39, "Sn 5p": 10, "F 2p": 1, "the rest": 5}}, "structure": {"cell": {"a": 5.979, "b": 8.754, "c": 9.195, "alpha": 68.66, "beta": 81.16, "gamma": 83.06}, "sites": [["Na", "2i", 0.1471, 0.2584, 0.129], ["Na", "2i", 0.2815, 0.9498, 0.9295], ["Sn", "2i", 0.1512, 0.4276, 0.6889], ["Sn", "2i", 0.1723, 0.8586, 0.3695], ["C", "2i", 0.4041, 0.5023, 0.2209], ["C", "2i", 0.4038, 0.6038, 0.8393], ["C", "2i", 0.4164, 0.0774, 0.483], ["O", "2i", 0.2057, 0.4792, 0.2104], ["O", "2i", 0.2019, 0.578, 0.8286], ["O", "2i", 0.2483, 0.0791, 0.4133], ["O", "2i", 0.4575, 0.1897, 0.5252], ["O", "2i", 0.4639, 0.6026, 0.274], ["O", "2i", 0.4548, 0.7025, 0.8941], ["F", "2i", 0.0663, 0.9588, 0.7512], ["F", "2i", 0.1108, 0.2253, 0.8946], ["F", "2i", 0.3644, 0.9645, 0.1568]], "relaxed_in": "r²SCAN", "starting_structure": "a measured one from the Crystallography Open Database"}, "ground_state": {"method": "r²SCAN", "program": "our DFT code", "energy_above_hull_meV_per_atom": 114, "magnetic_order": "none"}, "notes_on_the_results": {"notes": ["What a shell has below the lowest energy that is counted, as in the 2s bands of N, O and F, is left out, so its count can be short. That limit may run through a band here, so the marks and centres of C 2p may depend on it."]}, "run_times": {"this_property": ["Our DFT code, r²SCAN single point with density of states (32 atoms, 45 k-points, 490-point k-mesh for the density of states): 98 s on 16 vCPUs (AMD EPYC)."]}}